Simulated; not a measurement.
{"formula": "Hf3NiPt2GaAl2", "space_group": "Amm2", "property": "optical response and colour of a metal", "method": {"name": "r²SCAN", "program": "dft", "known_error": "In our tests on 21 metals, its reflectance near 633 nm missed the measured one by 4 percentage points in the median, but by 19 to 28 in copper, TiN and AuAl₂, and in an earlier test by 38 in VN."}, "notes": ["The spectrum is that of independent particles, without local fields or spin–orbit coupling. The free electrons' damping isn't calculated, but taken as 0.1 eV. The transitions between bands are smeared by 0.1 eV, and their lifetimes, which would smooth peaks and dips, are left out.", "A reflectance is a flat surface's at normal incidence, and the colour is that of its mirror reflection in daylight. They and ε are means over polarisations. The film is free-standing and has that mean ε, and the sunlight is AM1.5G. The sphere is far smaller than the wavelength, and a value for a range is a mean over photon energy.", "The lowest plasmon is taken as the first energy at which ε₁ rises through zero with an ε₂ under 2, or under 5 if that zero is sharp. The strongest peak of energy loss can lie far higher. Over 8 eV ε₁ often grazes zero, so the plasmon can be many eV wide, and another zero could have counted. Its energy hasn't been tested against measurement."], "caution": "Some of these results are doubtful; see the notes after them.", "structure": {"cell": {"a": 3.498, "b": 12.152, "c": 7.069}, "sites": [["Hf", "2a", 0, 0, 0], ["Hf", "4d", 0, 0.1965, 0.4033], ["Ni", "2a", 0, 0, 0.602], ["Pt", "4e", 0.5, 0.169, 0.0987], ["Ga", "2b", 0.5, 0, 0.3538], ["Al", "4e", 0.5, 0.1219, 0.7262]], "relaxed_in": "r²SCAN", "starting_structure": "a calculated one from the Open Quantum Materials Database"}, "values": {"unscreened_plasma_energy_of_free_electrons_eV": 3.35, "least_unscreened_plasma_energy_over_polarisations_eV": 0.86, "polarisation_of_plasmon_and_onset": "along a", "lowest_plasmon_eV": 16.79, "interband_onset_eV": null, "reflectance_percent": {"450 nm": 51, "550 nm": 53, "633 nm": 56, "650 nm": 55}, "permittivity_at_633_nm": {"ε1": 6.5, "ε2": 27}, "interband_ε2": {"0.5 eV": 4.1, "0.75 eV": 9.8, "1 eV": 36, "1.25 eV": 37, "1.5 eV": 27, "2 eV": 26, "3 eV": 15, "5 eV": 12}, "colour_CIELAB": {"L*": 78, "a*": 1, "b*": 3, "C*": 3}, "sunlight_absorbed_by_an_opaque_piece_percent": 44, "daylight_through_a_10_nm_film_percent": 19, "width_of_hyperbolic_range_eV": 0.49, "absorption_of_a_small_sphere_in_water_um2_per_um3": {"400 to 700 nm": 13, "700 to 1350 nm": 3.8}, "mean_interband_ε2_from_800_to_2500_nm": 24}, "ground_state": {"method": "r²SCAN", "program": "dft", "energy_above_hull_meV_per_atom": 17, "magnetic_order": "none"}, "notes_on_the_results": {"notes": ["The free electrons' plasma energy is 3.35 eV (5.7 along a, 0.9 along b and 0.9 along c). The plasmon is given for light polarised along a, where the crystal conducts best. That polarisation's ε₁ first rises through zero at 0.87 eV, but with an ε₂ of 17 that is too damped to count as a plasmon. The lowest zero that is sharp, or has little loss, is the plasmon at 16.79 eV.", "Up to 8 eV, the mean ε₂ of the transitions between bands has a local peak of 37 at 1.2 eV. For light polarised along a, the ε₂ of the transitions between bands is already over 1 at 0.3 eV, the lowest energy that is looked at, so no onset is given. A clear window, in which it stays under 1 just above the plasmon, is looked for only where the plasmon lies under 5 eV.", "At 633 nm, by axis, ε is −0.23 + 21i along a, 8.9 + 28i along b and 11 + 31i along c. Depending on the polarisation, it reflects 54% along a, 55% along b and 57% along c, a contrast of 3 points.", "The absorption of a small sphere of it in water has no strong, clear peak between 0.5 and 5 eV, but rises to 44 μm² per μm³ by 5 eV. The sphere's plasmon needs ε₁ near −3.5 and a small ε₂.", "From 0.3 eV, the lowest energy that is looked at, to 0.79 eV the crystal is hyperbolic: ε₁ is negative for one polarisation and positive for another, and in both larger in size than ε₂. The loss matters least at 0.50 eV, where ε is −94 + 28i along a, 40 + 4.9i along b and 40 + 5.1i along c. Its upper end is set by the negative ε₁, and just beyond it ε is −11 + 13i along a.", "Its free electrons move almost only along one direction. Such a metal often opens a gap by a Peierls distortion, which needs a larger cell or less symmetry than the relaxation allows."]}, "run_times": {"this_property": ["r²SCAN single point with independent-particle optics (9 atoms, 396 k-points, 99-point k-mesh for the optics, 153 bands, k·p interpolation between the k-points): 2.5 min on 4 vCPUs (AMD EPYC)."]}}